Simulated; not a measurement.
{"formula": "La6Sn2Ge", "space_group": "Amm2", "property": "magnetic moments under pressure", "method": {"name": "r²SCAN, from cells of slightly less and more volume with the shape and atoms relaxed, at 0 K", "program": "dft", "known_error": "In our tests of r²SCAN on three strongly magnetic metals, the net moment's fall with pressure was within 12% of the measured one in two of them, but three times too small in YFe₂, and in 29 crystals whose d ln m/d ln V was 1 or more, another meta-GGA found no magnetic order in half, and typically differed by a factor of two in the rest."}, "notes": ["The values leave out spin–orbit coupling."], "caution": "Some of these results are doubtful; see the notes after them.", "values": {"log_moment_slope_with_log_volume": 2.37, "hydrostatic_bulk_modulus_GPa": 48.9}, "structure": {"cell": {"a": 4.533, "b": 14.74, "c": 8.73}, "sites": [["La", "2a", 0, 0, 0], ["La", "2b", 0.5, 0, 0.2628], ["La", "4d", 0, 0.1059, 0.5809], ["La", "4e", 0.5, 0.2012, 0.9235], ["Sn", "4d", 0, 0.1822, 0.2148], ["Ge", "2b", 0.5, 0, 0.7585]], "relaxed_in": "r²SCAN", "starting_structure": "a calculated one from the Alexandria database"}, "ground_state": {"method": "r²SCAN", "program": "dft", "energy_above_hull_meV_per_atom": 44, "magnetic_order": "ferromagnetic", "kind_of_order_is_decided_in_this_method": false}, "notes_on_the_results": {"notes": ["With 2% less and more volume (steps of 0.02 in ln V), and the shape and atoms relaxed, in the same magnetic order, the pressure changes by +1.02 and −0.94 GPa, which is a bulk modulus of 48.9 GPa. Each 1% of volume changes a by 0.41%, b by 0.33% and c by 0.26%.", "The integral of the spin density's size, which is 0.15 μB per atom, changes by −4.81% when squeezed and by +4.66% when stretched, so d ln m/d ln V is 2.37. The net moment changes by −0.048 and +0.047 μB per formula unit.", "Its elastic constants didn't settle whether the structure is mechanically stable, and these results are for it with its symmetry kept.", "The remaining notes are on the crystal's structure and ground state.", "Started from a learned potential's guess instead, DFT relaxes the crystal into another form, with space group P-62m and 33.58 Å³ per atom, which is 44 meV per atom lower.", "The crystal lies 44 meV per atom above another structure of this formula, one from Alexandria in space group P-62m.", "DFT often gives a metal weak moments that the real one lacks, so this one's may not be real."]}, "run_times": {"this_property": ["r²SCAN relaxation in a fixed cell, 6 runs (9 atoms, 324 k-points, spin-polarised): from 1.8 min (3 steps) to 3.4 min (5 steps) on 16 vCPUs (AMD EPYC), summing to 14 min."]}}